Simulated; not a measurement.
{"formula": "BaFeCl4", "space_group": "I4_122", "property": "relaxed structure and formation energy", "method": {"name": "r²SCAN+U+rVV10 (U = 2.5 eV on Fe)", "program": "dft", "known_error": "On oxides and halides with a U in our tests, it missed measured formation enthalpies by 0.03 eV per atom and volumes by 2% on average. Its competing phases and elements may have used any of our builds. Put on one zero, their energies agreed within 0.13 meV per atom in nine of ten, but about one magnetic run in fifty ended in another state."}, "notes": ["A learned potential took the relaxation's first steps, and DFT finished it. No distortion of lower symmetry was looked for, except any that an order of spins or orbitals brings, so the crystal may be unstable against one.", "The hull is built from a list of measured and predicted phases of these elements, in the same method. Most of those were relaxed by a learned potential and then loosely by DFT, which in a few left the potential's cell as it was.", "The energies of the metals with a U, and of O₂, F₂ and Cl₂, each have a shift that is fitted to measured formation enthalpies.", "The formation energy is relative to bcc Ba, Fe's fitted energy and Cl₂'s fitted energy.", "Our list of phases has no other structure of this formula, so none was compared.", "In our tests on five chlorides and bromides, the gap in r²SCAN with a U was up to 1.5 eV too narrow.", "r²SCAN+U+rVV10 can choose the wrong magnetic order, or give one to a crystal that really has none.", "With a U, an order of the d orbitals can distort a crystal far more than it really does."], "caution": "Some of these results are doubtful; see the notes after them.", "structure": {"cell": {"a": 9.629, "c": 8.294}, "sites": [["Ba", "4a", 0, 0, 0], ["Fe", "4b", 0, 0, 0.5], ["Cl", "16g", 0.0068, 0.1839, 0.3211]], "relaxed_in": "r²SCAN+U+rVV10 (U = 2.5 eV on Fe)", "before_relaxation": {"source": "a calculated one from the Alexandria database", "space_group": "I4_1/amd", "origin_choice": 2, "cell": {"a": 9.782, "c": 8.33}, "sites": [["Ba", "4a", 0, 0.75, 0.125], ["Fe", "4b", 0, 0.25, 0.375], ["Cl", "16h", 0, 0.0694, 0.198]]}}, "values": {"formation_energy_eV_per_atom": -2.005, "energy_above_hull_meV_per_atom": 82, "band_gap_eV": 2.96, "gap_is_direct": false, "least_direct_gap_eV": 3.01, "density_g_per_cm3": 2.89, "volume_Å3_per_atom": 32.04, "magnetic_order": "antiferromagnetic", "kind_of_order_is_decided_in_this_method": true, "net_moment_μB_per_formula_unit": 0.0, "dimensions_of_bonding": 3, "is_polar": false, "nearest_neighbours_Å": {"Fe–Cl": 2.31, "Ba–Cl": 3.1}, "neighbours": {"Ba": "8 Cl (4 at 3.10 and 4 at 3.20 Å)", "Fe": "4 Cl at 2.31 Å [FeCl₄ tetrahedron, angles 100 to 117°]", "Cl": "1 Fe at 2.31 Å and 2 Ba at 3.10 and 3.20 Å"}, "lowest_mixture_of_other_formulas": [{"formula": "BaCl2", "space_group": "Pnma", "share_of_atoms": 0.5, "formation_energy_eV_per_atom": -2.955, "structure_is_from": "the Materials Project"}, {"formula": "FeCl2", "space_group": "C2/m", "share_of_atoms": 0.5, "formation_energy_eV_per_atom": -1.217, "structure_is_from": "the Materials Project"}], "energy_above_that_mixture_meV_per_atom": 82}, "notes_on_the_results": {"notes": ["The crystal's relaxation began in space group I4_1/amd with 12 atoms in the primitive cell, and didn't keep that symmetry.", "Through its 8 Cl, Ba shares edges with 4 Ba and 2 Fe, and corners with 4 Fe. Through its 4 Cl, Fe shares edges with 2 Ba, and corners with 4 Ba.", "Occupations of the d shells' natural orbitals, out of 1 for each spin, with U = 2.5 eV on Fe: Fe, majority 1.00 × 3, 0.99 × 2 and minority 0.99, 0.11, 0.08, 0.07, 0.05.", "The electrons with a U may settle in several states, and this is the lowest that a search found in this cell. The orbitals with a U have less symmetry than the starting structure, and the atoms were free to follow.", "The band gap is indirect, from a point near k = (0.5, 0.5, 0.46) to Γ. The least direct gap lies at a point near k = (0.44, 0.44, 0.42). Here k is in the reciprocal axes of the conventional cell."]}, "run_times": {"relaxation_and_ground_state": ["The learned potential PET-OMat, first guess at the structure, which DFT may not use (12 atoms): 12 s on 4 vCPUs (Intel Xeon).", "r²SCAN+U+rVV10 single point, 2 runs (12 atoms, 3×3×3 k-mesh): 19 s (light settings) and 59 s (spin-polarised) on 4 vCPUs (Intel Xeon).", "r²SCAN+U+rVV10 search for the lowest filling of the orbitals, 3 runs (12 atoms, 2×2×2 k-mesh, spin-polarised, light settings): 30 s to 4.5 min each on 4 vCPUs (Intel Xeon), summing to 8.2 min.", "r²SCAN+U+rVV10 single point, 9 runs (12 atoms, spin-polarised): from 15 s (3×3×3 k-mesh, light settings) to 34 s (3×3×3 k-mesh) on 4 vCPUs (Intel Xeon), summing to 3.8 min.", "r²SCAN+U+rVV10 single point, 3 runs (24 atoms, 16 k-points, spin-polarised, light settings): 10 to 14 s each on 16 vCPUs (Intel Xeon), summing to 36 s.", "r²SCAN+U+rVV10 relaxation, 5 runs (12 atoms, spin-polarised): from 12 s (3×3×3 k-mesh, 2 steps) to 32 s (5×5×5 k-mesh, 2 steps) on 16 vCPUs (Intel Xeon), summing to 1.7 min.", "r²SCAN+U+rVV10 single point with band energies, 2 runs (12 atoms, 5×5×5 k-mesh, spin-polarised): 26 s (bands at 13 k-points) and 46 s (bands at 56 k-points) on 16 vCPUs (Intel Xeon).", "Together these used 1.8 vCPU-hours."]}}